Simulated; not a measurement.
{"material": "amorphous Zr₀.₆Hf₀.₄O₂ on GaAs", "family": "amorphous insulators on silicon, germanium and other cubic channels", "design": {"channel": "GaAs", "host": "Zr", "guest": "Hf", "share": 0.4, "nitrogen": 0}, "what": "one cell of amorphous Zr₀.₆Hf₀.₄O₂", "formula": "Hf13Zr20O66", "method": "Quenched from the melt with the learned potential PET-MAD, which also gave the vibrations, and relaxed with its cell in r²SCAN (our DFT code). The gap with vibrations is from one snapshot, so its difference from the gap at rest is noisy. A gap is at Γ. It passes over one filled level for every 20 anions, and up to as many empty ones that are spread over fewer than ten atoms. The optical permittivity is from r²SCAN in VASP.", "check_against_measurements": {"summary": "This method failed its check, against internal photoemission from one group on 12 channels and photoemission from seven groups on silicon. Between channels, a change in the insulator's conduction edge over the channel's valence edge was 0.68 eV off (root mean square), where 0.5 was allowed and predicting no change gives 0.70. A change of insulator was 0.69 eV off for electrons, against 0.64, and 0.87 for holes, against 0.92. Without silica, both were about twice as far off as predicting no change. Against internal photoemission, the conduction edges of insulators other than silica lay 0.5 eV too low on silicon, on average, and 0.5 eV too high on germanium. Barriers for holes were 0.7 eV too high on average, and Al₂O₃'s and HfO₂'s on silicon 0.9 to 2.3 eV too high. Nine of the alloy channels weren't compared, SiGe among them. The channel's gap, which the barrier for electrons subtracts, is unchecked, as are the density, the permittivity and the bonds.", "properties": {}}, "caveats": ["By our own rule, a cell is partly crystallised if its cations' strongest Bragg peak is over half a perfect crystal's. Glassy ones have 0.15 to 0.4 of it, and some lie between.", "The hybrid's gaps of these glasses can miss those of real films by about 2 eV either way. Silica's is 9.9 eV against a measured 8.9 (Afanas'ev and Stesmans, 2000)."], "quench_ps": 13.8, "partly_crystallised": false, "density_g_cm3": 6.36, "optical_permittivity_zz": 4.18, "gap_ev": {"r2scan": 4.328, "hse06": 5.402, "dielectric_dependent_pbe0": 6.066, "dielectric_dependent_pbe0_with_vibrations": 5.687}, "cations": {"Hf": {"anions_around": 6.231, "median_bond_angstrom": 2.1}, "Zr": {"anions_around": 6.55, "median_bond_angstrom": 2.137}}, "largest_force_left_ev_angstrom": 0.054, "structure_from_learned_potential": {"lattice_angstrom": [[11.103, 0.0, 0.0], [0.0, 11.103, 0.0], [0.0, 0.0, 11.103]], "sites_fractional": [["Hf", 0.962, 0.095, 0.7679], ["O", 0.0184, 0.4545, 0.2551], ["O", 0.5434, 0.3906, 0.1133], ["O", 0.5599, 0.5098, 0.8925], ["Hf", 0.9604, 0.8514, 0.3235], ["Zr", 0.8246, 0.3556, 0.96], ["Zr", 0.5362, 0.7455, 0.356], ["Zr", 0.1437, 0.2624, 0.5501], ["O", 0.5536, 0.1276, 0.2244], ["O", 0.5288, 0.3997, 0.3467], ["O", 0.4973, 0.7763, 0.8788], ["Zr", 0.0425, 0.7418, 0.6552], ["O", 0.5793, 0.9018, 0.2766], ["O", 0.7875, 0.4411, 0.7928], ["O", 0.9125, 0.7209, 0.2156], ["Zr", 0.9087, 0.4128, 0.6534], ["Zr", 0.2494, 0.8029, 0.4387], ["O", 0.0033, 0.4048, 0.4843], ["Hf", 0.4233, 0.9994, 0.2861], ["O", 0.3772, 0.6043, 0.0151], ["O", 0.2695, 0.8855, 0.8259], ["O", 0.7715, 0.4158, 0.3281], ["O", 0.681, 0.8835, 0.7445], ["O", 0.2963, 0.1753, 0.6135], ["O", 0.0856, 0.3516, 0.7103], ["Hf", 0.1323, 0.5208, 0.3929], ["O", 0.831, 0.2605, 0.1361], ["O", 0.0581, 0.2399, 0.1539], ["Zr", 0.7755, 0.8581, 0.5638], ["Hf", 0.6322, 0.4622, 0.4733], ["Hf", 0.5139, 0.8434, 0.6997], ["O", 0.8008, 0.1826, 0.3895], ["O", 0.1466, 0.6958, 0.3174], ["O", 0.2374, 0.7918, 0.0277], ["Hf", 0.9327, 0.6305, 0.0655], ["Hf", 0.6589, 0.4928, 0.2099], ["O", 0.9342, 0.2161, 0.9163], ["Zr", 0.6065, 0.3618, 0.772], ["O", 0.1741, 0.6442, 0.5383], ["O", 0.5809, 0.2269, 0.6315], ["Hf", 0.1179, 0.4947, 0.8241], ["O", 0.1308, 0.0672, 0.8445], ["O", 0.3977, 0.1722, 0.3857], ["O", 0.623, 0.0509, 0.4821], ["O", 0.7468, 0.7141, 0.96], ["Zr", 0.9202, 0.3034, 0.2975], ["Zr", 0.901, 0.0955, 0.0634], ["O", 0.3941, 0.6658, 0.4454], ["O", 0.3626, 0.808, 0.2638], ["O", 0.4447, 0.3122, 0.8367], ["O", 0.6581, 0.6112, 0.3804], ["O", 0.089, 0.2102, 0.3807], ["Zr", 0.1488, 0.4001, 0.1221], ["O", 0.1819, 0.8721, 0.5947], ["O", 0.2162, 0.4094, 0.9528], ["Zr", 0.7473, 0.169, 0.5598], ["Hf", 0.5799, 0.6588, 0.9859], ["O", 0.8793, 0.2314, 0.6788], ["O", 0.7507, 0.0146, 0.1131], ["O", 0.8357, 0.0176, 0.6267], ["O", 0.9558, 0.7915, 0.4946], ["O", 0.2516, 0.4949, 0.2511], ["O", 0.9822, 0.4718, 0.9532], ["O", 0.2996, 0.5286, 0.7741], ["O", 0.2503, 0.4219, 0.5011], ["O", 0.1388, 0.6848, 0.8208], ["Zr", 0.8291, 0.8318, 0.849], ["O", 0.2937, 0.0663, 0.188], ["Hf", 0.4599, 0.1151, 0.5476], ["Hf", 0.2295, 0.0156, 0.6977], ["O", 0.0805, 0.1048, 0.6223], ["Zr", 0.7192, 0.0371, 0.2834], ["O", 0.0093, 0.8889, 0.7668], ["Zr", 0.3489, 0.5545, 0.5975], ["O", 0.68, 0.2684, 0.9007], ["O", 0.4267, 0.9971, 0.6858], ["O", 0.3835, 0.7187, 0.6825], ["Zr", 0.1249, 0.0826, 0.2425], ["O", 0.5969, 0.7966, 0.5371], ["O", 0.7812, 0.5092, 0.0805], ["Zr", 0.1137, 0.8954, 0.9342], ["O", 0.0662, 0.0008, 0.0764], ["O", 0.7505, 0.3708, 0.565], ["O", 0.9694, 0.7759, 0.9688], ["O", 0.9969, 0.5645, 0.6953], ["O", 0.8515, 0.7441, 0.6878], ["O", 0.8684, 0.0013, 0.9017], ["O", 0.5208, 0.4863, 0.6124], ["Hf", 0.3155, 0.7088, 0.8621], ["O", 0.1131, 0.5952, 0.0889], ["O", 0.7895, 0.8931, 0.3805], ["Zr", 0.4516, 0.2751, 0.2379], ["O", 0.3221, 0.3122, 0.1197], ["O", 0.9319, 0.0325, 0.2561], ["Zr", 0.4047, 0.4111, 0.9713], ["O", 0.57, 0.6526, 0.1718], ["O", 0.1325, 0.9272, 0.3451], ["Zr", 0.2614, 0.6753, 0.1628], ["O", 0.3823, 0.9452, 0.4546]]}, "structure_after_r2scan": {"lattice_angstrom": [[11.121, -0.081, -0.09], [-0.081, 11.034, -0.135], [-0.09, -0.135, 11.069]], "sites_fractional": [["Hf", 0.9695, 0.1017, 0.7686], ["O", 0.0145, 0.4541, 0.2547], ["O", 0.5317, 0.3742, 0.104], ["O", 0.552, 0.507, 0.8952], ["Hf", 0.9664, 0.852, 0.3238], ["Zr", 0.8168, 0.3542, 0.955], ["Zr", 0.5332, 0.7336, 0.365], ["Zr", 0.1488, 0.2687, 0.5551], ["O", 0.5544, 0.106, 0.2079], ["O", 0.5278, 0.3715, 0.3347], ["O", 0.5066, 0.773, 0.8824], ["Zr", 0.0418, 0.7486, 0.6545], ["O", 0.5816, 0.8922, 0.2868], ["O", 0.774, 0.4402, 0.7844], ["O", 0.9089, 0.7232, 0.2121], ["Zr", 0.9057, 0.4192, 0.6524], ["Zr", 0.2494, 0.8046, 0.4446], ["O", 0.0046, 0.4067, 0.4833], ["Hf", 0.4244, 0.9853, 0.2849], ["O", 0.3743, 0.6062, 0.0204], ["O", 0.2782, 0.8956, 0.8349], ["O", 0.7707, 0.4114, 0.316], ["O", 0.6851, 0.8933, 0.7488], ["O", 0.305, 0.1779, 0.6091], ["O", 0.0876, 0.366, 0.71], ["Hf", 0.1295, 0.5223, 0.3943], ["O", 0.8264, 0.2574, 0.1309], ["O", 0.0513, 0.2372, 0.1577], ["Zr", 0.7735, 0.8685, 0.5617], ["Hf", 0.6167, 0.434, 0.4769], ["Hf", 0.5195, 0.8474, 0.7033], ["O", 0.7945, 0.1731, 0.3846], ["O", 0.1399, 0.6985, 0.3198], ["O", 0.2389, 0.7954, 0.0314], ["Hf", 0.9187, 0.6355, 0.0577], ["Hf", 0.6452, 0.4794, 0.2105], ["O", 0.937, 0.2228, 0.9183], ["Zr", 0.593, 0.363, 0.7737], ["O", 0.1717, 0.647, 0.5427], ["O", 0.5833, 0.2495, 0.6057], ["Hf", 0.1124, 0.5091, 0.829], ["O", 0.1374, 0.0745, 0.8492], ["O", 0.421, 0.157, 0.3841], ["O", 0.6343, 0.0323, 0.5209], ["O", 0.7528, 0.7135, 0.9592], ["Zr", 0.9137, 0.3054, 0.2978], ["Zr", 0.9105, 0.0989, 0.0635], ["O", 0.3867, 0.664, 0.4492], ["O", 0.3611, 0.802, 0.2657], ["O", 0.4335, 0.3072, 0.8353], ["O", 0.6362, 0.5861, 0.388], ["O", 0.0994, 0.2129, 0.3847], ["Zr", 0.1405, 0.3987, 0.121], ["O", 0.1876, 0.8796, 0.5994], ["O", 0.2022, 0.4097, 0.9508], ["Zr", 0.7554, 0.1704, 0.559], ["Hf", 0.5875, 0.6549, 0.9913], ["O", 0.8855, 0.2382, 0.6795], ["O", 0.7638, 0.9988, 0.1068], ["O", 0.8492, 0.0227, 0.6286], ["O", 0.9614, 0.7977, 0.4941], ["O", 0.2443, 0.4985, 0.2501], ["O", 0.9658, 0.4793, 0.9432], ["O", 0.2998, 0.5342, 0.7839], ["O", 0.2517, 0.4264, 0.5009], ["O", 0.1441, 0.6971, 0.8198], ["Zr", 0.8319, 0.837, 0.8485], ["O", 0.3046, 0.0834, 0.1937], ["Hf", 0.466, 0.1109, 0.5496], ["Hf", 0.2385, 0.0239, 0.705], ["O", 0.0892, 0.1118, 0.6277], ["Zr", 0.7199, 0.0262, 0.2705], ["O", 0.0135, 0.8956, 0.7681], ["Zr", 0.3466, 0.5585, 0.6052], ["O", 0.6762, 0.2605, 0.8879], ["O", 0.4327, 0.0013, 0.6933], ["O", 0.3832, 0.7253, 0.6864], ["Zr", 0.1302, 0.0867, 0.2474], ["O", 0.5988, 0.7876, 0.5418], ["O", 0.7618, 0.5082, 0.0738], ["Zr", 0.1193, 0.9001, 0.9338], ["O", 0.0758, 0.0065, 0.0771], ["O", 0.765, 0.3711, 0.5435], ["O", 0.9721, 0.7789, 0.9669], ["O", 0.9907, 0.5746, 0.699], ["O", 0.8503, 0.7533, 0.6841], ["O", 0.877, 0.0074, 0.9009], ["O", 0.5149, 0.4856, 0.6153], ["Hf", 0.322, 0.7176, 0.8693], ["O", 0.1033, 0.5952, 0.0833], ["O", 0.7944, 0.8931, 0.378], ["Zr", 0.4436, 0.2495, 0.219], ["O", 0.3086, 0.3139, 0.1151], ["O", 0.9416, 0.0311, 0.2572], ["Zr", 0.3903, 0.4124, 0.9685], ["O", 0.5714, 0.6466, 0.1755], ["O", 0.1428, 0.9308, 0.3444], ["Zr", 0.2524, 0.6742, 0.1622], ["O", 0.3919, 0.9378, 0.4585]]}, "run_times": ["r²SCAN and HSE06 on the channel's crystal in our DFT code (8 atoms): 46 s on 16 vCPUs (Intel Xeon).", "melt, quench and vibrations of the glass with PET-MAD, 6 runs (99 atoms): 1,718 to 1,877 s each on 4 vCPUs (AMD EPYC).", "r²SCAN relaxation of the glass in our DFT code, 6 runs (99 atoms): 141 to 843 s each on 16 vCPUs (AMD EPYC, Intel Xeon).", "levels of the glass in our DFT code, once with HSE06 and twice with dielectric-dependent PBE0, 6 runs (99 atoms): 269 to 452 s each on 16 vCPUs (AMD EPYC).", "melt and quench of the insulator on the channel with PET-MAD, 10 runs (226 atoms): 507 to 1,978 s each on 16 vCPUs (AMD EPYC, Intel Xeon).", "r²SCAN relaxation of the stack in our DFT code, 10 runs (226 atoms): 268 to 491 s each on 16 vCPUs (AMD EPYC, Intel Xeon)."]}